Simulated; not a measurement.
{"formula": "Ti4InC2Bi", "space_group": "P-6m2", "property": "optical response and colour of a metal", "method": {"name": "r²SCAN", "program": "dft", "known_error": "In our tests on 21 metals, its reflectance near 633 nm missed the measured one by 4 percentage points in the median, but by 19 to 28 in copper, TiN and AuAl₂, and in an earlier test by 38 in VN."}, "notes": ["The spectrum is that of independent particles, without local fields or spin–orbit coupling. The free electrons' damping isn't calculated, but taken as 0.1 eV. The transitions between bands are smeared by 0.1 eV, and their lifetimes, which would smooth peaks and dips, are left out.", "A reflectance is a flat surface's at normal incidence, and the colour is that of its mirror reflection in daylight. They and ε are means over polarisations. The film is free-standing and has that mean ε, and the sunlight is AM1.5G. The sphere is far smaller than the wavelength, and a value for a range is a mean over photon energy. The dip is the lowest clear local minimum from 390 to 750 nm, and its place is only rough.", "The lowest plasmon is taken as the first energy at which ε₁ rises through zero with an ε₂ under 2, or under 5 if that zero is sharp. The strongest peak of energy loss can lie far higher. Over 8 eV ε₁ often grazes zero, so the plasmon can be many eV wide, and another zero could have counted. Its energy hasn't been tested against measurement."], "values": {"unscreened_plasma_energy_of_free_electrons_eV": 3.97, "least_unscreened_plasma_energy_over_polarisations_eV": 1.7, "polarisation_of_plasmon_and_onset": "across c", "lowest_plasmon_eV": 15.73, "interband_onset_eV": null, "reflectance_percent": {"450 nm": 41, "550 nm": 52, "633 nm": 55, "650 nm": 56}, "permittivity_at_633_nm": {"ε1": -1.9, "ε2": 19}, "dip_in_reflectance": {"wavelength_nm": 460, "reflectance_percent": 41}, "interband_ε2": {"0.5 eV": 64, "0.75 eV": 41, "1 eV": 33, "1.25 eV": 24, "1.5 eV": 24, "2 eV": 18, "3 eV": 13, "5 eV": 12}, "plasmonic_quality_−ε1/ε2_at_633_nm": 0.1, "colour_CIELAB": {"L*": 77, "a*": 1, "b*": 9, "C*": 10}, "sunlight_absorbed_by_an_opaque_piece_percent": 44, "daylight_through_a_10_nm_film_percent": 28, "width_of_hyperbolic_range_eV": 0.0, "absorption_of_a_small_sphere_in_water_um2_per_um3": {"400 to 700 nm": 15, "700 to 1350 nm": 5.1}, "mean_interband_ε2_from_800_to_2500_nm": 35}, "structure": {"cell": {"a": 3.207, "c": 13.897}, "sites": [["Ti", "2g", 0, 0, 0.3282], ["Ti", "2h", "1/3", "2/3", 0.1729], ["In", "1a", 0, 0, 0], ["C", "2i", "2/3", "1/3", 0.2513], ["Bi", "1d", "1/3", "2/3", 0.5]], "relaxed_in": "r²SCAN", "starting_structure": "a calculated one from the Open Quantum Materials Database"}, "ground_state": {"method": "r²SCAN", "program": "dft", "energy_above_hull_meV_per_atom": 49, "magnetic_order": "none"}, "notes_on_the_results": {"notes": ["The free electrons' plasma energy is 3.97 eV (4.7 across c and 1.7 along c). The plasmon is given for light polarised across c, where the crystal conducts best. That polarisation's ε₁ first rises through zero at 2.50 eV, but with an ε₂ of 13 that is too damped to count as a plasmon. The lowest zero that is sharp, or has little loss, is the plasmon at 15.73 eV.", "Up to 8 eV, the mean ε₂ of the transitions between bands has a local peak of 15 at 3.6 eV. For light polarised across c, the ε₂ of the transitions between bands is already over 1 at 0.3 eV, the lowest energy that is looked at, so no onset is given. A clear window, in which it stays under 1 just above the plasmon, is looked for only where the plasmon lies under 5 eV.", "At 633 nm, by axis, ε is −3.9 + 19i across c and 2.1 + 18i along c. Depending on the polarisation, it reflects 57% across c and 50% along c, a contrast of 7 points.", "Between 0.5 and 5 eV, a small sphere of it in water absorbs with its most prominent peak at 2.56 eV, where its cross-section for each volume is 19 μm² per μm³ and ε is 0.94 + 13i for the polarisation that absorbs most. By 5 eV that cross-section has risen further, to 46. The sphere's plasmon needs ε₁ near −3.5 and a small ε₂.", "From 0.3 eV, the lowest energy that is looked at, to 2.50 eV, ε₁ is negative for one polarisation and positive for another, and that is the widest of several such stretches. But to count as hyperbolic it has to be larger in size than ε₂ in both, and no such range is 0.05 eV wide. Within that stretch it comes nearest at 1.17 eV, where ε is −10 + 29i across c and 7.3 + 21i along c."]}, "run_times": {"this_property": ["r²SCAN single point with independent-particle optics (8 atoms, 784 k-points, 101 bands, k·p interpolation between the k-points): 86 s on 4 vCPUs (AMD EPYC)."]}}